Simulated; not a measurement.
{"formula": "HfS", "space_group": "P-6m2", "property": "relaxed structure and formation energy", "method": {"name": "r²SCAN", "program": "dft", "known_error": "On compounds other than oxides and halides in our tests, it missed measured formation enthalpies by 0.06 eV per atom and volumes by 1.6% on average."}, "notes": ["A learned potential took the relaxation's first steps, and DFT finished it. No distortion of lower symmetry was looked for, except any that an order of spins or orbitals brings, so the crystal may be unstable against one.", "The hull is built from a list of measured and predicted phases of these elements, in the same method. Most of those were relaxed by a learned potential and then loosely by DFT, which in a few left the potential's cell as it was.", "In our tests the cohesive energies of 22 transition metals missed by 0.4 eV per atom on average, and a compound carries its elements' errors in proportion.", "The states at the Fermi level are averaged over about 0.1 eV.", "The formation energy is relative to hcp Hf and orthorhombic S₈.", "Our list of phases has no other structure of this formula, so none was compared.", "The relaxed crystal is itself among the listed phases, one from the Materials Project."], "values": {"formation_energy_eV_per_atom": -1.689, "energy_above_hull_meV_per_atom": 0, "cohesive_energy_eV_per_atom": 6.35, "band_gap_eV": 0.0, "states_at_fermi_level_per_eV_per_atom": 0.06, "unenhanced_sommerfeld_coefficient_mJ_per_K2_per_mol_of_atoms": 0.13, "density_g_per_cm3": 10.21, "volume_Å3_per_atom": 17.12, "magnetic_order": "none", "formation_energy_with_spin_orbit_eV_per_atom": -1.687, "band_gap_with_spin_orbit_eV": 0.0, "states_at_fermi_level_with_spin_orbit_per_eV_per_atom": null, "dimensions_of_bonding": 3, "is_polar": false, "nearest_neighbours_Å": {"Hf–S": 2.61}, "neighbours": {"Hf": "6 S at 2.61 Å and 8 Hf (6 at 3.39 and 2 at 3.44 Å) [HfS₆ trigonal prism]", "S": "6 Hf at 2.61 Å"}, "lowest_mixture_of_other_formulas": [{"formula": "Hf2S3", "space_group": "Cc", "share_of_atoms": 0.625, "formation_energy_eV_per_atom": -1.762, "structure_is_by_analogy": true}, {"formula": "Hf2S", "space_group": "P6_3/mmc", "share_of_atoms": 0.375, "formation_energy_eV_per_atom": -1.17, "structure_is_from": "the Materials Project"}], "energy_above_that_mixture_meV_per_atom": -149}, "structure": {"cell": {"a": 3.393, "c": 3.435}, "sites": [["Hf", "1a", 0, 0, 0], ["S", "1d", "1/3", "2/3", 0.5]], "relaxed_in": "r²SCAN", "before_relaxation": {"source": "a calculated one from the Materials Project", "space_group": "P-6m2", "cell": {"a": 3.385, "c": 3.429}, "sites": [["Hf", "1a", 0, 0, 0], ["S", "1d", "1/3", "2/3", 0.5]]}}, "notes_on_the_results": {"notes": ["The values with spin–orbit coupling rest on a further run, with no atom moved. All the others leave it out. The states vary steeply with energy near the Fermi level, so their average can be far from the density at that level itself.", "No lower state came from starting with parallel spins.", "It has no gap, as the valence and conduction bands overlap, by at least 0.22 eV.", "With spin–orbit coupling it has no gap, as the valence and conduction bands overlap by at least 0.08 eV. Without it there is none, as they overlap by at least 0.22 eV. The two overlaps come from different k-points, so a change in them needn't all be the coupling's."]}, "run_times": {"relaxation_and_ground_state": ["r²SCAN single point, 4 runs (2 atoms): from 3 s (1,764 k-points, light settings) to 11 s (1,764 k-points, spin-polarised, light settings) on 4 vCPUs (AMD EPYC), summing to 27 s.", "r²SCAN relaxation, 2 runs (2 atoms): 23 s (15×15×15 k-mesh, 5 steps) and 43 s (7,600 k-points, 4 steps) on 4 vCPUs (AMD EPYC).", "r²SCAN single point with band energies, 3 runs (2 atoms, 12×12×12 k-mesh): from 5 s (bands at 20 k-points) to 22 s (bands at 1,457 k-points) on 4 vCPUs (AMD EPYC), summing to 36 s.", "r²SCAN single point with density of states (2 atoms, 17×17×17 k-mesh): 10 s on 4 vCPUs (AMD EPYC).", "r²SCAN+SOC single point with density of states (2 atoms, 17×17×17 k-mesh): 14 s on 16 vCPUs (AMD EPYC).", "r²SCAN+SOC single point with band energies (2 atoms, 17×17×17 k-mesh, bands at 11 k-points): 34 s on 4 vCPUs (AMD EPYC).", "Together these used 15 vCPU-minutes."]}}